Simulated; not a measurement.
{"formula": "Ag3Ni(PO4)2", "space_group": "C2/m", "property": "Bader charges", "method": {"name": "r²SCAN+U (U = 2.4 eV on Ni), with Bader's analysis of the density", "program": "our DFT code", "known_error": "In our tests on over 100 crystals, our DFT code's and VASP's mean charges of an element differed by 0.01 e in the median, and by about 0.3 e at most, in perchlorates, where our DFT code's match a calculation with all the electrons."}, "notes": ["Sites are numbered by element in the order of the structure's list, and are given only where an element's atoms differ by 0.05 e or more.", "A Bader charge is not an oxidation state: in a salt it's usually smaller, and in an alloy it also counts how the atoms share the space.", "Our own script averages the atoms' charges, and gives any maximum of the density on a bond between two like atoms of a non-metal or metalloid to those atoms.", "Electrons between the atoms, as in an electride, count as an atom's unless the density has a maximum there.", "The remaining notes are on the crystal's structure and ground state.", "r²SCAN+U can choose the wrong magnetic order, or give one to a crystal that really has none."], "caution": "The crystal's structure or ground state is in some doubt; see the notes after the results.", "structure": {"cell": {"a": 8.725, "b": 5.494, "c": 6.843, "beta": 94.24}, "sites": [["Ag", "2a", 0, 0, 0], ["Ag", "4i", 0.3157, 0, 0.7695], ["Ni", "2c", 0, 0, 0.5], ["P", "4i", 0.3406, 0, 0.2794], ["O", "4i", 0.2287, 0, 0.4408], ["O", "4i", 0.2463, 0, 0.0784], ["O", "8j", 0.0545, 0.2711, 0.71]], "relaxed_in": "r²SCAN+U (U = 2.4 eV on Ni)", "starting_structure": "a calculated one, made by putting other elements into a structure from the Materials Project or the Crystallography Open Database and relaxing it with the learned potential PET-OMat"}, "values": {"mean_charges_e": {"Ag": 0.85, "Ni": 1.46, "P": 3.85, "O": -1.46}, "charges_of_unlike_sites_e": {"Ag1": 0.93, "Ag2": 0.81, "O1": -1.48, "O2": -1.41, "O3": -1.48}, "mean_basin_volumes_Å3": {"Ag": 16.7, "Ni": 8.8, "P": 2.8, "O": 12.4}}, "ground_state": {"method": "r²SCAN+U", "program": "our DFT code", "energy_above_hull_meV_per_atom": 21, "magnetic_order": "ferromagnetic"}, "notes_on_the_results": {"notes": ["The remaining notes are on the crystal's structure and ground state.", "The ground state's Fermi level lies about 0.4 eV below a gap of about 2.1 eV, with 1 hole between them for every 14 atoms.", "The crystal comes out as a metal with its U, which suits insulators: a U favours moments, and an order of charges or orbitals that would open a gap can be missed."]}, "run_times": {"this_property": ["Our DFT code, r²SCAN+U single point with Bader charges (14 atoms, 576 k-points, spin-polarised): 57 s on 16 vCPUs (AMD EPYC)."]}}